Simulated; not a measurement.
{"material": "amorphous Al₆₃Ta₃₇ oxide", "family": "optical oxide films and glasses", "design": {"base": "Al", "second": "Ta", "second_percent": 37, "third": null, "third_percent": 0, "fourth": null, "fourth_percent": 0}, "nominal_atomic_percent": {"Al": 21.95, "O": 65.16, "Ta": 12.89}, "method": "One cell of this glass, which learned potentials quenched from the melt and DFT then relaxed. One cell's values scatter about the glass's. Springs kept the hot anions from pairing. So fast a quench leaves more disorder than a real glass has, and the composition may really crystallise or unmix. VASP then calculated the cells in r²SCAN+rVV10 at one k-point, without spin. A cell counts as relaxed if no force is over 0.15 eV/Å. A learned potential proposes how the ions follow a strain or a field, and directions in which it slides are pinned. That can leave one cell's modulus a fifth too high. The moduli are Voigt's averages, an upper bound. Neighbours are counted within 1.32 times the cation's usual distance to its three nearest anions, and their means are over the cations. The mean bond length averages each kind of bond's median. The formation energy is from the elements' crystals and molecules, whose runs had their own cutoff and k-meshes, with no correction. The electrons' responses are plain r²SCAN's. The spectrum is of independent electrons on a finer mesh, with the empty bands raised by HSE06's shift. Tauc's line is fitted where α is 30,000 to 200,000 per cm, and no gap is given where it ends well below the cells' lowest transitions. The index is at 633 nm, from ε∞ in a finite field, with that spectrum's dispersion.", "check_against_measurements": {"summary": "Against measurements on dense films and bulk glasses of oxides and oxynitrides, this method's mean error, and its root-mean-square error in a change, were: density 1% low and 5% (45 cases); Young's modulus 18% low and 21% (29 cases); index 1% high and 3% (34 cases); dielectric constant κ 3% low and 37% (76 cases); Tauc gap 13% low and 23% (31 cases, and 1 with no value). Over amorphous materials of all sorts, they were 1% high and 2% for 50 bond lengths, and 1% high and 13% for 53 coordination numbers. No formation energy or thermal conductivity was compared.", "properties": {"density": {"bar": "met", "least_change_taken_as_resolved": "12%"}, "Young's modulus": {"bar": "missed, with an error in a change of 21% (23% among films), against a bar of 11% and 64% for predicting no change", "least_change_taken_as_resolved": "26%"}, "refractive index": {"bar": "missed, with an error in a change of 4.1% among films, against a bar of 3.5% and 19% for predicting no change", "least_change_taken_as_resolved": "7%"}, "dielectric constant κ": {"bar": "missed, with an error in a change of 37% (45% among films), against a bar of 15% and 90% for predicting no change", "least_change_taken_as_resolved": "57%"}, "Tauc gap": {"bar": "missed, with an error in a change of 23%, against a bar of 9% and 39% for predicting no change", "least_change_taken_as_resolved": "26%"}, "mean bond length": {"bar": "missed, with an error in a change of 2.7% among films, against a bar of 2% and 22% for predicting no change", "least_change_taken_as_resolved": "4%"}, "mean coordination number": {"bar": "missed, with an error in a change of 13% (15% among films), against a bar of 10% and 69% for predicting no change", "least_change_taken_as_resolved": "17%"}}}, "atoms_in_the_cell": {"Al": 23, "O": 67, "Ta": 13}, "density_g_per_cm3": 5.449, "youngs_modulus_gpa": 118.211, "mean_coordination": 5.0, "mean_bond_length_angstrom": 1.88, "formation_energy_ev_per_atom": -3.11, "bulk_modulus_gpa": 98.592, "shear_modulus_gpa": 45.46, "failures": [], "structure_from_the_learned_potential": {"cubic_cell_side_angstrom": 10.746, "positions_angstrom": {"Al": [[4.848, 6.375, 6.417], [4.355, 2.213, 3.877], [9.837, 10.64, 10.47], [5.545, 4.413, 4.817], [6.72, 3.854, 7.81], [0.644, 2.991, 4.635], [10.351, 9.363, 2.105], [1.927, 6.615, 6.97], [0.357, 8.274, 9.555], [7.213, 2.676, 3.121], [1.881, 2.015, 7.365], [3.248, 7.894, 10.452], [9.757, 2.628, 8.696], [7.977, 7.638, 6.323], [5.654, 1.287, 9.078], [2.574, 9.612, 7.751], [2.993, 5.407, 4.147], [9.716, 2.041, 2.372], [4.857, 9.54, 1.547], [3.092, 0.295, 9.925], [3.764, 4.537, 8.539], [7.993, 2.755, 10.625], [2.251, 8.227, 2.683]], "O": [[4.635, 6.001, 4.715], [7.144, 4.251, 3.946], [1.494, 8.221, 7.694], [7.873, 3.251, 6.317], [6.081, 2.137, 7.665], [3.741, 0.597, 3.997], [2.449, 6.41, 2.724], [0.31, 2.709, 1.389], [10.064, 0.402, 1.608], [8.408, 0.613, 7.009], [2.411, 0.552, 8.237], [0.984, 5.588, 7.993], [6.408, 1.948, 10.556], [8.138, 3.421, 8.863], [9.255, 1.53, 10.028], [9.27, 8.806, 6.547], [9.682, 3.013, 3.844], [8.653, 9.249, 2.744], [3.945, 3.884, 3.936], [6.133, 6.528, 1.861], [1.367, 4.339, 3.639], [0.848, 1.459, 3.566], [7.722, 4.594, 0.347], [8.337, 9.751, 9.861], [10.012, 6.814, 9.58], [7.729, 1.368, 4.206], [3.039, 2.295, 1.827], [8.188, 2.493, 1.672], [10.623, 3.83, 9.636], [10.627, 9.913, 8.833], [9.736, 5.737, 3.867], [4.225, 0.227, 0.796], [10.552, 9.066, 0.36], [4.672, 6.945, 10.199], [10.707, 5.476, 1.025], [0.462, 7.858, 2.728], [1.87, 1.885, 5.576], [2.93, 3.329, 7.659], [4.933, 8.114, 6.228], [1.661, 7.234, 10.255], [6.33, 8.952, 0.797], [5.531, 4.548, 9.09], [4.932, 4.155, 0.929], [3.253, 9.312, 9.406], [5.615, 2.054, 2.547], [5.538, 2.544, 5.153], [2.903, 8.936, 4.15], [0.497, 10.325, 5.677], [7.318, 7.719, 4.595], [1.415, 10.114, 2.638], [10.577, 3.948, 5.939], [3.404, 8.521, 1.351], [7.055, 8.057, 7.803], [1.965, 6.277, 5.303], [5.94, 10.623, 5.758], [7.309, 6.878, 10.129], [4.07, 1.831, 9.758], [5.911, 4.944, 6.559], [8.616, 7.021, 1.738], [2.738, 4.704, 10.006], [3.174, 10.138, 6.168], [0.062, 1.687, 7.634], [5.504, 9.204, 3.208], [8.524, 5.966, 6.312], [1.515, 0.505, 10.7], [3.58, 6.105, 7.59], [5.73, 10.305, 9.016]], "Ta": [[8.959, 4.511, 5.234], [8.887, 6.103, 0.21], [9.997, 10.394, 7.098], [1.009, 5.292, 9.775], [7.02, 1.469, 5.923], [5.831, 5.69, 0.208], [6.832, 8.857, 9.519], [1.935, 0.057, 4.54], [1.428, 1.294, 1.632], [0.496, 5.867, 2.827], [4.651, 9.466, 5.049], [7.22, 8.08, 2.772], [4.701, 2.302, 0.84]]}}, "structure_relaxed_by_dft": {"cubic_cell_side_angstrom": 10.722, "positions_angstrom": {"Al": [[4.793, 6.328, 6.418], [4.33, 2.216, 3.761], [9.904, 10.674, 10.448], [5.526, 4.4, 4.783], [6.642, 3.796, 7.769], [0.643, 3.002, 4.628], [10.354, 9.357, 2.078], [1.871, 6.561, 6.975], [0.382, 8.286, 9.51], [7.228, 2.656, 3.12], [1.857, 2.02, 7.346], [3.266, 7.873, 10.417], [9.713, 2.749, 8.725], [7.962, 7.638, 6.279], [5.647, 1.228, 9.035], [2.551, 9.575, 7.715], [2.984, 5.401, 4.132], [9.74, 2.066, 2.35], [4.85, 9.519, 1.554], [3.047, 0.299, 9.876], [3.726, 4.496, 8.53], [7.959, 2.73, 10.608], [2.267, 8.228, 2.673]], "O": [[4.615, 6.008, 4.704], [7.142, 4.25, 3.923], [1.456, 8.18, 7.702], [7.823, 3.237, 6.297], [6.003, 2.081, 7.601], [3.769, 0.587, 4.005], [2.456, 6.422, 2.728], [0.378, 2.736, 1.388], [10.078, 0.424, 1.62], [8.396, 0.636, 6.997], [2.375, 0.54, 8.189], [0.951, 5.519, 8.024], [6.398, 1.879, 10.526], [8.026, 3.343, 8.823], [9.305, 1.593, 10.038], [9.279, 8.79, 6.495], [9.67, 3.041, 3.82], [8.66, 9.169, 2.652], [3.945, 3.893, 3.922], [6.091, 6.485, 1.842], [1.378, 4.354, 3.655], [0.854, 1.469, 3.551], [7.592, 4.531, 0.314], [8.367, 9.764, 9.912], [9.979, 6.888, 9.563], [7.759, 1.336, 4.185], [3.111, 2.278, 1.96], [8.201, 2.497, 1.666], [10.19, 4.158, 9.799], [10.614, 9.927, 8.803], [9.68, 5.777, 3.899], [4.156, 0.217, 0.801], [10.647, 9.097, 0.348], [4.672, 6.926, 10.123], [0.03, 5.544, 1.075], [0.48, 7.892, 2.763], [1.861, 1.887, 5.56], [2.921, 3.313, 7.614], [4.935, 8.062, 6.287], [1.681, 7.182, 10.219], [6.335, 8.914, 0.827], [5.468, 4.492, 9.058], [4.867, 4.135, 0.908], [3.191, 9.289, 9.383], [5.655, 2.038, 2.495], [5.551, 2.519, 5.047], [2.897, 8.909, 4.158], [0.517, 10.327, 5.679], [7.3, 7.712, 4.566], [1.478, 10.125, 2.614], [10.539, 3.949, 5.931], [3.413, 8.49, 1.335], [7.128, 8.085, 7.798], [1.937, 6.268, 5.299], [5.952, 10.549, 5.745], [7.315, 6.809, 10.085], [4.064, 1.801, 9.71], [5.845, 4.893, 6.535], [8.579, 6.88, 1.662], [2.671, 4.563, 10.005], [3.195, 10.098, 6.159], [0.076, 1.827, 7.697], [5.483, 9.154, 3.203], [8.466, 5.958, 6.318], [1.479, 0.585, 10.644], [3.522, 6.063, 7.598], [5.72, 10.224, 9.036]], "Ta": [[8.908, 4.505, 5.231], [8.922, 5.942, 0.123], [9.967, 10.375, 7.076], [1.008, 5.324, 9.826], [6.986, 1.441, 5.88], [5.822, 5.65, 0.183], [6.89, 8.817, 9.53], [1.967, 0.07, 4.538], [1.488, 1.304, 1.642], [0.489, 5.907, 2.893], [4.667, 9.377, 5.046], [7.223, 8.005, 2.705], [4.708, 2.276, 0.809]]}}, "run_times": ["melt and quench on the learned potential PET-MAD-S 1.6 (with VASP's single points, to correct its pressure), 6 runs (98 to 103 atoms): 6,214 to 7,373 s each on 4 vCPUs (AMD EPYC).", "r²SCAN+rVV10 relaxation in VASP, 6 runs (98 to 103 atoms): 362 to 967 s each on 16 vCPUs (AMD EPYC, Intel Xeon).", "r²SCAN response to a field in VASP, 4 runs (98 to 103 atoms): 915 to 1,915 s each on 16 vCPUs (AMD EPYC, Intel Xeon).", "r²SCAN+rVV10 force constants in VASP, 4 runs (98 to 103 atoms): 480 to 838 s each on 16 vCPUs (AMD EPYC).", "r²SCAN+rVV10 elastic constants in VASP, 6 runs (98 to 103 atoms): 790 to 1,431 s each on 16 vCPUs (AMD EPYC, Intel Xeon).", "HSE06 levels in VASP, 4 runs (98 to 103 atoms): 125 to 247 s each on 16 vCPUs (AMD EPYC).", "r²SCAN optical spectrum in VASP, 4 runs (98 to 103 atoms): 457 to 801 s each on 16 vCPUs (AMD EPYC, Intel Xeon)."]}